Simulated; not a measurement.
{"formula": "Ca2V2O7(O2)", "space_group": "C2/c", "property": "lattice thermal conductivity", "of": {"temperature_K": 600}, "method": {"name": "the phonons' Boltzmann equation with three-phonon, four-phonon and isotope scattering but none by spins, and wave-like tunnelling between branches, on forces from r²SCAN", "program": "The DFT code, phono3py 4.13 and FourPhonon 1.3, with our own scripts for the force constants", "known_error": "In our tests near 300 K, some in PBEsol, crystals that were too anharmonic for this method or had imaginary modes came out at 0.3 to 4 times the measured value."}, "notes": ["The crystal is taken as perfectly ordered, and any mixing of its elements on one kind of site, as in a solid solution, would usually lower the conductivity, and greatly if their masses differ widely.", "The forces are those of the antiferromagnetic state that was calculated, at 0 K. Heat that the spins carry is left out, and so is their scattering of phonons. That scattering would lower the lattice's part, above all where the spins are disordered. In our test at 300 K, MnF₂, MnO and MnTe, and NiO and Fe₂O₃ with a U, came out at 0.7 to 1.4 times their measured conductivities, but Cr₂O₃ at 3.4 times.", "An element's sites are numbered in the order in which the structure lists them.", "Wavevectors q are in the reciprocal axes of the conventional cell.", "The remaining notes are on the crystal's structure and ground state.", "Where the moments lie on non-metals, the gap in r²SCAN can be far narrower than a hybrid functional's.", "r²SCAN can choose the wrong magnetic order, or give one to a crystal that really has none."], "caution": "Some of these results are doubtful; see the notes after them.", "structure": {"cell": {"a": 15.507, "b": 6.539, "c": 8.465, "beta": 114.43}, "sites": [["Ca", "8f", 0.2262, 0.0899, 0.298], ["V", "8f", 0.1206, 0.3845, 0.8524], ["O", "4e", 0, 0.5373, 0.25], ["O", "8f", 0.0368, 0.0988, 0.314], ["O", "8f", 0.1459, 0.2813, 0.0459], ["O", "8f", 0.1484, 0.2214, 0.7256], ["O", "8f", 0.2002, 0.4194, 0.3922]], "relaxed_in": "r²SCAN", "starting_structure": "a calculated one from the Alexandria database"}, "values": {"conductivity_W_per_m_K": null}, "ground_state": {"method": "r²SCAN", "program": "dft", "energy_above_hull_meV_per_atom": 33, "magnetic_order": "antiferromagnetic", "kind_of_order_is_decided_in_this_method": false}, "notes_on_the_results": {"notes": ["The conductivity isn't settled, since at 600 K the calculated widths of its phonons are on average 43.9% of their frequencies, counting none as over 100%, and we trust this perturbation theory only up to 8%. Without four-phonon scattering, whose calculated rates are unsure once they are so high, the mean width would be 12.1%. The fitted force constants give no imaginary phonon.", "The solution itself came to 0.94 W/(m K), as a mean over directions. That and the figures below may be far off, and count as no values. In our tests, crystals that were too anharmonic mostly came out at 0.4 to 0.9 times their measured conductivities, but CuI at 4 times. The force constants were fitted to the forces in 70 randomly displaced supercells, with Born charges found by perturbation theory with PBEsol+U, on the crystal as relaxed in that, with a U of 2.4 eV on V.", "By direction, the solution came to 0.92 W/(m K) along a, 0.54 along b and 0.94 along c, and its principal values are 0.54, 0.62 and 1.66. The lowest lies along b.", "The heat capacity is 2.49 MJ/(m³ K). In displacements as large as classical thermal motion's, the cubic forces are 22% of the harmonic ones. The strongest bonds set that figure, which says little of a loosely held atom. Over all the modes, most of which carry little heat, the phonons' widths are on average 43.9% of their frequencies, and would be 12.1% without four-phonon scattering. Four-phonon collisions make 48% of the scattering of those that carry the heat.", "Half of the heat is carried by phonons below 432 cm⁻¹, and nine tenths below 883, in a spectrum that reaches 1599 and whose widest gap runs from 972 to 1599. Half is carried by free paths of over 0.26 nm, in modes that hold 6.5% of the heat capacity. Half is carried by phonons that are faster than 1.4 km/s, and half by those that live longer than 0.20 ps. These medians follow whichever modes still carry the heat, so more scattering can raise them. Those figures are of the mean over directions. In the worst one, half of the heat is carried by modes that hold 3.0% of the heat capacity, and the carriers' velocities have a median component that way of 0.94 km/s, and their lifetimes a median of 0.19 ps. In the best, those are 4.1%, 1.2 km/s and 0.20 ps.", "By frequency, 67% of the heat is carried below 800 cm⁻¹, and from there, in steps of 100 cm⁻¹, the shares are 26 and 8%. By branch, counted from the lowest at each wavevector, the first 6 carry 1, 1, 1, 1, 0 and 0%, and the other 72 together 96%.", "These are the 8 modes with the largest shares of the heat on this mesh of 210 wavevectors, each with its number of equivalent wavevectors, its frequency, speed and lifetime, and their joint share: branch 64 at q = (1/3, 0, −1/5), ×2, 793 cm⁻¹, 8.3 km/s, 0.22 ps, 1.5%; branch 67 at q = (1/3, 1/7, −1/5), ×4, 836 cm⁻¹, 5.1 km/s, 0.23 ps, 1.1%; branch 67 at q = (1/3, 2/7, −1/5), ×4, 853 cm⁻¹, 4.1 km/s, 0.27 ps, 0.8%; branch 63 at q = (1/3, 1/7, −1/5), ×4, 774 cm⁻¹, 4.2 km/s, 0.22 ps, 0.8%; branch 72 at q = (1/3, 1/7, 0), ×4, 917 cm⁻¹, 4.1 km/s, 0.24 ps, 0.7%; branch 64 at q = (1/3, 1/7, 0), ×4, 787 cm⁻¹, 4.1 km/s, 0.18 ps, 0.6%; branch 72 at q = (1/3, 0, 0), ×2, 922 cm⁻¹, 5.3 km/s, 0.23 ps, 0.6%; branch 63 at q = (2/3, 1/7, −2/5), ×4, 781 cm⁻¹, 3.1 km/s, 0.28 ps, 0.5%. The modes nearest Γ also stand for the longer waves that the mesh misses, so their shares, and those of the lowest frequencies, depend on the mesh. The four-phonon rates are sampled at random, so the lifetime and share of a mode that is scattered mostly that way can be far off.", "It would be 22% higher without four-phonon scattering, the same with one isotope of each element, and the same by relaxation times, which treat every collision as resisting the flow. Tunnelling between modes gives 91% of it, or 0.85 W/(m K), which is left out of the shares of the heat above. In grains of 100 nm, whose walls scatter every phonon, it is 0.94 W/(m K), or 100% as much. Of the heat in those grains, tunnelling aside, half is carried below 431 cm⁻¹ and nine tenths below 883, and the lowest three branches carry 3%. With the bulk crystal's tunnelling, the conductivity within such a grain is 0.92 W/(m K) along a, 0.54 along b and 0.94 along c. Tunnelling isn't calculated again for the mean values without four-phonon scattering, with one isotope of each element and in grains, but is held at 0.85 W/(m K).", "By the fitted force constants, the lowest optical mode at Γ is 41 cm⁻¹, moving the atoms mostly along c, with 100% of its kinetic energy on O (99% on O2); and the lowest mode of the waves that double the cell, at q = (1/2, 1/2, 0), is 32 cm⁻¹, moving the atoms mostly along c, with 90% of its kinetic energy on O (71% on O2 and 10% on O3). Under 40 cm⁻¹ the fit can be off by tens of cm⁻¹, and can hide a weak instability.", "At 600 K its phonons are strongly damped. Heat then also shifts their frequencies, which is left out, and can change the value by a third or more. The widths and the four-phonon share may be too high, and the conductivity too low, since the crystal has stiff bonds, with phonons up to 1599 cm⁻¹, and where such bonds swing, as in a molecular ion, this method can overstate four-phonon scattering.", "A separate calculation of its harmonic spectrum, by frozen waves, found no imaginary mode at its own wavevectors.", "The remaining notes are on the crystal's structure and ground state.", "The magnetic order is undecided, since the lowest states are too close to rank with confidence.", "The gap depends on the order: in r²SCAN and on the same k-points, another state, with a net moment of 2.0 μB per formula unit, has a gap that is 0.05 eV narrower."]}, "run_times": {"this_property": ["Drawing of randomly displaced supercells: 2 s on 4 vCPUs (AMD EPYC).", "r²SCAN single point, 74 runs (spin-polarised): from 13 s (78 atoms, 2 k-points) to 76 s (104 atoms, 2×2×2 k-mesh) on 16 vCPUs (AMD EPYC), summing to 44 min.", "PBEsol+U single point (26 atoms, 30 k-points, spin-polarised): 71 s on 4 vCPUs (AMD EPYC).", "PBEsol+U relaxation, 2 runs (26 atoms, spin-polarised): 31 s (30 k-points, 9 steps) and 37 s (120 k-points, 2 steps) on 16 vCPUs (AMD EPYC).", "PBEsol+U single point with band energies, 3 runs (26 atoms, 120 k-points, spin-polarised): from 36 s (bands at 10 k-points) to 67 s (bands at 74 k-points) on 16 vCPUs (AMD EPYC), summing to 2.6 min.", "PBEsol+U DFPT permittivity and Born charges with their ground state (26 atoms, 50 k-points, 72-point k-mesh for the field's response in a reduced basis, spin-polarised): 6.1 min on 16 vCPUs (AMD EPYC).", "phono3py and FourPhonon, phonon Boltzmann transport with three-phonon scattering and randomly sampled four-phonon processes, after a fit of force constants to given forces (26 atoms, 210 three-phonon q-points): 7.9 min on 16 vCPUs (AMD EPYC).", "Together these used 17 vCPU-hours."]}}